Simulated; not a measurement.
{"formula": "Hf3VFe8", "space_group": "R3m", "property": "magnetic moments under pressure", "method": {"name": "r²SCAN, from cells of slightly less and more volume with the shape and atoms relaxed, at 0 K", "program": "dft", "known_error": "In our tests of r²SCAN on three strongly magnetic metals, the net moment's fall with pressure was within 12% of the measured one in two of them, but three times too small in YFe₂, and in 29 crystals whose d ln m/d ln V was 1 or more, another meta-GGA found no magnetic order in half, and typically differed by a factor of two in the rest."}, "notes": ["The values leave out spin–orbit coupling.", "The remaining notes are on the crystal's structure and ground state.", "r²SCAN puts the magnetic metals Cr, Fe and Co too low in energy beside many of their compounds, so one that has been made can seem unstable, most of all where that element is among its competing phases.", "r²SCAN can give a metal moments that are too large, or that the real one lacks, and can choose the wrong order."], "structure": {"cell": {"a": 4.926, "c": 24.103}, "sites": [["Hf", "3a", 0, 0, 0], ["Hf", "3a", 0, 0, 0.1264], ["Hf", "3a", 0, 0, 0.5042], ["V", "3a", 0, 0, 0.6278], ["Fe", "3a", 0, 0, 0.3143], ["Fe", "3a", 0, 0, 0.8148], ["Fe", "9b", 0.1665, 0.8335, 0.3972], ["Fe", "9b", 0.1672, 0.8328, 0.8987]], "relaxed_in": "r²SCAN", "starting_structure": "a calculated one from the Alexandria database"}, "values": {"log_moment_slope_with_log_volume": 1.09, "hydrostatic_bulk_modulus_GPa": 152}, "ground_state": {"method": "r²SCAN", "program": "dft", "energy_above_hull_meV_per_atom": 42, "magnetic_order": "ferrimagnetic"}, "notes_on_the_results": {"notes": ["With 2% less and more volume (steps of 0.02 in ln V), and the shape and atoms relaxed, in the same magnetic order, the pressure changes by +3.13 and −2.93 GPa, which is a bulk modulus of 152 GPa. Each 1% of volume changes a by 0.33% and c by 0.33%.", "The integral of the spin density's size, which is 2.17 μB per atom, changes by −2.22% when squeezed and by +2.12% when stretched, so d ln m/d ln V is 1.09. The net moment changes by −0.208 and +0.156 μB per formula unit."]}, "run_times": {"this_property": ["r²SCAN relaxation in a fixed cell, 5 runs (12 atoms, 500 k-points, spin-polarised): from 37 s (2 steps) to 99 s (3 steps) on 16 vCPUs (Intel Xeon), summing to 5.3 min."]}}